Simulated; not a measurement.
{"formula": "Ba6AgN2", "space_group": "C2/m", "property": "magnetic moments under pressure", "method": {"name": "r²SCAN+rVV10, from cells of slightly less and more volume with the shape and atoms relaxed, at 0 K", "program": "dft", "known_error": "In our tests of r²SCAN on three strongly magnetic metals, the net moment's fall with pressure was within 12% of the measured one in two of them, but three times too small in YFe₂, and in 29 crystals whose d ln m/d ln V was 1 or more, another meta-GGA found no magnetic order in half, and typically differed by a factor of two in the rest."}, "caution": "The crystal's structure or ground state is in some doubt; see the notes after the results.", "values": {"log_moment_slope_with_log_volume": null, "hydrostatic_bulk_modulus_GPa": 8.9}, "structure": {"cell": {"a": 14.727, "b": 5.312, "c": 10.129, "beta": 108.83}, "sites": [["Ba", "4i", 0.0701, 0, 0.7144], ["Ba", "4i", 0.3004, 0, 0.437], ["Ba", "4i", 0.3515, 0, 0.8735], ["Ag", "2a", 0, 0, 0], ["N", "4i", 0.2196, 0, 0.6451]], "relaxed_in": "r²SCAN+rVV10", "starting_structure": "a calculated one from the Alexandria database"}, "ground_state": {"method": "r²SCAN+rVV10", "program": "dft", "energy_above_hull_meV_per_atom": 75, "magnetic_order": "ferromagnetic", "kind_of_order_is_decided_in_this_method": false}, "notes_on_the_results": {"notes": ["With 0.5% less and more volume (steps of 0.005 in ln V), and the shape and atoms relaxed, in the same magnetic order, the pressure changes by +0.042 and −0.047 GPa, which is a bulk modulus of 8.9 GPa. Each 1% of volume changes a by 0.82%, b by −0.17% and c by 0.24%, and the angles too.", "The usual steps of 2%, with a looser tolerance on the forces, were set aside, since their pressures changed unevenly. That may be the crystal's own response, in which case these results hold only for small changes of volume, or it may be numerical, as where a run ends in a higher electronic state. Even at the small step the two sides' moduli differ by about a tenth or more, so their mean is rough.", "The three cells that give the values were all relaxed in the DFT code. The run times, inputs and messages also cover those of the larger steps.", "The remaining notes are on the crystal's structure and ground state.", "The magnetic order is undecided, since no order with opposed spins was tried. DFT often gives a metal weak moments that the real one lacks, so this one's may not be real."]}, "run_times": {"this_property": ["r²SCAN+rVV10 relaxation in a fixed cell, 9 runs (9 atoms, 240 k-points, spin-polarised): from 56 s (3 steps) to 1.8 min (4 steps) on 16 vCPUs (AMD EPYC), summing to 11 min.", "r²SCAN+rVV10 relaxation in a fixed cell, 5 runs (9 atoms, 240 k-points, spin-polarised): from 71 s to 5.5 min (both of those: 3 steps) on 16 vCPUs (Intel Xeon), summing to 12 min.", "Together these used 6.3 vCPU-hours."]}}